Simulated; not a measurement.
{"formula": "Ca2Rh4GaSn3", "space_group": "P-4m2", "property": "Mössbauer parameters", "of": {"nucleus": "119Sn"}, "method": {"name": "r²SCAN", "program": "dft", "known_error": "In our tests its isomer shifts missed 27 measured ones by 0.12 mm/s on average, and its splittings were typically a quarter off, and too large for tin(II)."}, "notes": ["The parameters are for atoms at rest. Velocities are for the γ ray of 23.87 keV. The splitting has the sign of eQVzz, for the excited level's tabulated quadrupole moment Q of −132 mb (Stone, IAEA, INDC(NDS)-0833, 2021). A site's number counts its element's sites in the structure's order.", "The isomer shift is against CaSnO₃ or SnO₂, from the density at the nucleus by a straight line that is fitted to the measured shifts of 27 sites. How well it ranks similar crystals hasn't been tested.", "Spin–orbit coupling is left out, which can move the gradients at and beside Sn. In our tests it moved some heavy elements' by next to nothing, and Bi's in Bi₂Se₃ by over half."], "values": {"sites": {"Sn1": {"isomer_shift_mm_per_s": 1.69, "quadrupole_splitting_mm_per_s": 0.56, "Vzz_1e21_V_per_m2": -6.76, "asymmetry": 0, "Vzz_axis": "along c"}, "Sn2": {"isomer_shift_mm_per_s": 1.68, "quadrupole_splitting_mm_per_s": 0.58, "Vzz_1e21_V_per_m2": -7.03, "asymmetry": 0.04, "Vzz_axis": "along c (towards a neighbouring Rh)"}}, "mean_isomer_shift_mm_per_s": 1.69}, "structure": {"cell": {"a": 4.375, "c": 10.727}, "sites": [["Ca", "2g", 0, 0.5, 0.2504], ["Rh", "1a", 0, 0, 0], ["Rh", "1b", 0.5, 0.5, 0], ["Rh", "2g", 0, 0.5, 0.6274], ["Ga", "1c", 0.5, 0.5, 0.5], ["Sn", "1d", 0, 0, 0.5], ["Sn", "2g", 0, 0.5, 0.8688]], "relaxed_in": "r²SCAN", "starting_structure": "a calculated one from the Alexandria database"}, "ground_state": {"method": "r²SCAN", "program": "dft", "energy_above_hull_meV_per_atom": 27, "magnetic_order": "none"}, "notes_on_the_results": {"notes": ["By Löwdin's projections, Sn1's valence shell holds 1.29 s and 2.65 p electrons, of which the p orbital along the axis of Vzz holds 0.99 electrons, and the two across it 0.83 each on average; Sn2's valence shell holds 1.37 s and 2.84 p electrons, of which the p orbital along the axis of Vzz holds 0.96 electrons, and the two across it 0.94 each on average. These counts move charge from anions to cations, so they compare only between sites with like neighbours, and to about 0.03 electron. In our tests an imbalance of under 0.2 electron followed the gradient poorly. In a few test crystals an s electron was worth about +3.6 mm/s of shift, and a p electron −0.4."]}, "run_times": {"this_property": ["r²SCAN single point with electric field gradients, 2 runs (10 atoms): 20 s (968 k-points) and 25 s (1,960 k-points) on 16 vCPUs (AMD EPYC).", "r²SCAN single point (10 atoms, 432 k-points): 43 s on 4 vCPUs (AMD EPYC).", "Together these used 15 vCPU-minutes."]}}